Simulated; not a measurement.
{"formula": "AgF2", "space_group": "Pbca", "property": "band gap", "method": {"name": "HSE06, without phonons or spin–orbit coupling", "program": "dft", "known_error": "We have no test on such magnets, and in our tests on 44 magnetic insulators of 3d metals HSE06 missed the measured gap by 0.7 eV on average."}, "notes": ["HSE06's band edges were sought on its k-mesh, at points where the ground state's bands lie at or near their edges, and where its own levels pointed to a narrower gap. So a place that symmetry doesn't fix is usually taken from those bands, and is only rough.", "Coordinates of k are in the reciprocal axes of the conventional cell.", "The remaining notes are on the crystal's structure and ground state.", "r²SCAN can choose the wrong magnetic order, or give one to a crystal that really has none."], "structure": {"cell": {"a": 5.145, "b": 5.622, "c": 5.782}, "sites": [["Ag", "4a", 0, 0, 0], ["F", "8c", 0.1872, 0.1978, 0.37]], "relaxed_in": "r²SCAN", "starting_structure": "a measured one from the Crystallography Open Database"}, "values": {"band_gap_eV": 2.58, "gap_type": "indirect", "valence_top_at": "zone-boundary point k = (0.5, 0.5, 0.5)", "conduction_bottom_at": "near k = (0.17, 0.5, 0.17)", "least_direct_gap_eV": 2.68, "least_direct_gap_at": "zone-boundary point k = (0.5, 0.5, 0.5)", "sizes_of_the_largest_moments_within_atomic_spheres_μB": {"Ag": 0.6}}, "measured": ["Measured: band gap 2.2 eV (alpha-AgF2, ceramic, spectroscopic ellipsometry).", "Measured: ordered moment 0.7 μB (for Ag).", "Measured: ordered moment 0.66 μB (orthorhombic, for Ag, 4.2 K).", "Measured: ordered moment 0.7 μB (powder, for Ag, neutron diffraction)."], "ground_state": {"method": "r²SCAN", "program": "dft", "energy_above_hull_meV_per_atom": 0, "band_gap_eV": 0.74, "magnetic_order": "antiferromagnetic"}, "run_times": {"this_property": ["HSE06 single point with band energies (12 atoms, 54 k-points, bands at 7 k-points, spin-polarised): 3.6 min on 16 vCPUs (AMD EPYC)."]}}